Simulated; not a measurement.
{"formula": "La2S3", "space_group": "Pnma", "property": "sound speeds, the Debye temperature, and rough estimates of the thermal conductivity", "method": {"name": "Christoffel's equation for sound, starting from the crystal as relaxed in revTPSS", "program": "VASP 6.6.1", "run_in": "revTPSS", "by_quantity": ["Debye temperature, longitudinal speed of sound, transverse speed of sound: revTPSS, from the elastic constants"], "in_general": "The elastic constants, from strained cells in the ground state's own method, give the speeds and the Debye temperature. Cahill's model gives the conductivity of a glass, and Slack's formula a rough one for the crystal, with no scattering calculated and the anharmonicity guessed from Poisson's ratio. In our test on 51 measured crystals, with r²SCAN's elastic constants, Slack's was typically off by a factor of 2.6, either way. The ground state's own program gives the stresses. Our own scripts fit the elastic constants to them, and apply the published formulas."}, "values": {"longitudinal_sound_speed_of_a_polycrystal_in_km/s": 4.96, "shear_sound_speed_of_a_polycrystal_in_km/s": 2.71, "Debye_mean_of_the_sound_speeds_in_km/s": 3.02, "highest_sound_speed_in_any_direction_in_km/s": 5.24, "lowest_sound_speed_in_any_direction_in_km/s": 2.44, "acoustic_impedance_of_a_polycrystal_in_MRayl": 24.7, "Debye_temperature_from_the_elastic_constants_in_K": 308, "least_lattice_thermal_conductivity_at_300_K_by_Cahill's_model_in_W/(m_K)": 0.63, "lattice_thermal_conductivity_at_300_K_by_Slack's_formula_in_W/(m_K)": 3.2}, "structure": {"cell": {"a": 7.581, "b": 4.157, "c": 15.83}, "sites": [["La", "4c", 0.1441, 0.25, 0.2046], ["La", "4c", 0.2646, 0.25, 0.9559], ["S", "4c", 0.0089, 0.25, 0.3899], ["S", "4c", 0.1454, 0.25, 0.7799], ["S", "4c", 0.3708, 0.25, 0.567]], "relaxed_in": "revTPSS", "starting_structure": "a measured one from the Crystallography Open Database"}, "notes_on_the_results": {"notes": ["Sound, from the elastic constants by VASP's revTPSS: in a polycrystal 4.96 km/s lengthwise and 2.71 in shear, from a bulk modulus of 73.5 GPa, a shear modulus of 36.6 GPa and a density of 4.98 g/cm³. Its acoustic impedance is 24.7 MRayl.", "The three waves' speeds in km/s are 4.59, 2.94 and 2.78 along a; 5.23, 2.94 and 2.73 along b; 4.79, 2.78 and 2.73 along c. Over all directions they range from 2.44 to 5.24.", "Debye temperature: 308 K, from a mean speed of 3.02 km/s, which is over the single crystal's directions and weights the slowest waves most.", "Cahill's model gives 0.63 W/(m K) at 300 K for the conductivity that its lattice would have as a glass, which is roughly the least that it could have.", "Slack's formula gives 3.2 W/(m K) at 300 K, for 20 atoms in the primitive cell and a Grüneisen parameter of 1.69, which is only guessed from Poisson's ratio, 0.29. No scattering of phonons was calculated."]}, "run_times": {"this_calculation": ["The learned potential PET-OMat, finite-difference Hessian to precondition DFT's relaxation, 7 runs (20 atoms): 10 to 17 s each on 4 vCPUs, summing to 80 s.", "VASP, revTPSS relaxation in a fixed cell for the elastic constants, 6 runs (20 atoms, 112 k-points): from 19 min (4 steps) to 26 min (6 steps) on 32 vCPUs, summing to 2.3 h.", "VASP, revTPSS relaxation in a fixed cell for the elastic constants (20 atoms, 112 k-points, 5 steps): 33 min on 16 vCPUs (AMD EPYC).", "Together these used 83 vCPU-hours."]}}